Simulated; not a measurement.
{"film": "amorphous In–Zn oxide (In:Zn = 2:1)", "defect": "one added F", "series": "Added F atoms in amorphous In–Zn oxide (In:Zn = 2:1), from site to site", "method": "Plane-wave PAW DFT in our DFT code, at the one k-point (¼, ¼, ¼) and at the film's own fixed lattice. r²SCAN found the structures, with the middle of a smooth cutoff at 330 eV in the searches and then at 540 eV. HSE06, DD-PBE0 and HISS are single points at those structures, at 510 eV. DD-PBE0 has 1/ε∞ = 0.246 of exact exchange, by the film's calculated ε∞, and HISS is a double range-separated hybrid. An even number of electrons was relaxed without spin, and then tested for a lower magnetic state in r²SCAN, but not in the hybrids. \"HSE06, relaxed\" is no single point, but has each structure converged again in HSE06. At each charge DFT relaxed starting structures about the site. Where a first round of those gave a form of the wanted sort, with an even number of electrons, a learned potential proposed more. The lowest form of that sort was taken, which needn't be the lowest in the cell. Where hops were searched, it then settled, step by step, into any lower minimum that it reaches with its charge kept, either over less than 0.2 eV or, if that minimum is no hop away, by a way no higher than its lowest hop. The film wasn't annealed about it. Only the ion F⁻ was searched, between the film's atoms or in the place of an O that it pushes out. The first starts lay within about 3.5 Å of the chosen O, and were followed wherever they relaxed to. A formation energy has the Fermi level at the same method's conduction edge, counts F from ½F₂ at rest, and has Kumagai and Oba's correction for a charge's images. The edges are from a 2×2×2 mesh through Γ. Electrons that spread over more than a quarter of the atoms are the band's, and give no value. Atoms' charges and spins, lengths and harmonic wavenumbers are r²SCAN's, the last with all but the defect's own atoms held. A free energy adds the ideal gases, those atoms' modes and an O₂'s spin states, less the chosen O's three modes for each O of the film that those atoms include or replace, and no other change in the film's vibrations or edges. To see whether the glass itself had relaxed, each of r²SCAN's forms was undone and relaxed, which can miss a gain. A form one hop away wasn't, and may include one. It's the end of a hop that was recorded, and others may end lower. In, Ga and Zn count as bonded to O, F or N within 2.65, 2.35 and 2.5 Å, and to Cl within 0.35 more. Two anions are bonded within 2.1 Å, or 2.3 with Cl. A metal's count of O leaves out an added O₂. Its bond to O is broken or made if it passes that length by 0.15 Å on both sides. Coordinates are in Å from the middle of the defect's anions, or from the O that has most of a lone hole, as are a form's distances to the chosen site and to other forms. The film's change leaves out any atom that is added or taken out, with its bonds.", "film's_making": "The film is modelled by 8 cubic, periodic and stoichiometric cells of 168 atoms, with no surface and no hydrogen of their own. A learned potential cooled each from a melt, at 30 K/ps from 1,900 to 700 K, at no pressure. Most compositions were cooled more slowly, but those like this one then tend to crystallise. r²SCAN relaxed the cells to zero pressure, though a cube keeps a shear stress of about 1 GPa, and aged them: it put a vacancy (neutral, and +2) or a proton at each O, or a hydride beside each metal atom, relaxed, undid that and relaxed again, and kept any form that was over 0.04 eV lower with no O–O or metal–metal bond. A wider search can still find lower ones. A sputtered or ALD film isn't made so, and its structure may differ.", "known_errors": "At 30 sites of ten such defects in three compositions, r²SCAN's search was repeated with up to twice the starts and other random shakes. Of their 55 forms, 51 kept their energy within 0.05 eV. The other four differed by 0.3 to 0.5 eV (20 to 35% of r²SCAN's mean gap), two each way, so a search can miss a lower form. In cells four times as large, relaxed again in r²SCAN at the lower cutoff and with no new search, 55 formation energies moved by 0.13 eV, and 39 levels by 0.12 (root mean squares; both about 9% of that gap). Those of charged added O, of two holes and of two trapped electrons moved by up to 0.5. At the same structures, 16 r²SCAN levels differed in VASP by 0.04 eV, and 47 formation energies by 0.08 (root mean squares; 3 and 6% of that gap).", "lab_check": "No energy or level of this defect in an amorphous film was compared with a measurement, so those and their trends with composition are unchecked. In crystals, the enthalpies of making ZnF₂ and GaF₃ from their metals' oxides and F₂, with O₂ given off, were compared with measured ones, at 298 K and with r²SCAN's harmonic modes. HSE06's were 2.5% off (0.05 eV for each F; a root mean square), within our bar of 0.2 eV, r²SCAN's and DD-PBE0's 3%, and HISS's 6%. HSE06's gap of amorphous InGaZnO₄ is 21% under measured ones, and DD-PBE0's and HISS's are 8 to 9% over.", "cell": {"atoms": "In48 Zn24 O96", "side_Å": 13.01, "film's_density_g/cm³": 6.48}, "site": "cell 6, site 77, an O that was chosen at random, apart from its cell's others", "cell's_gap_eV": {"r²SCAN": 0.78, "HSE06": 1.84, "DD-PBE0": 2.48, "HISS": 2.74, "HSE06, relaxed": 1.9}, "calculated_static_permittivity_in_the_correction": 14.2, "charges": [{"charge": "−1", "starting_structures": "45", "it_is": "a fluoride ion", "its_anions": [{"atom": "F", "its_metals_(and_how_many_O_each_has)": "Zn at 2.04 Å (3 O), In at 2.18 Å (5 O), In at 2.37 Å (5 O)", "Bader_charge_e": -0.81}], "from_the_chosen_site_Å": 1.62, "film's_change": {"furthest_move": "In by 1.42 Å", "move_over_0.5_Å": "3 In, 7 O and 4 Zn", "bonds_broken": "7 In–O and 4 Zn–O", "bonds_made": "4 In–O and 4 Zn–O"}, "atoms_within_3.5_Å_xyz": "F 0.00 0.00 0.00; Zn 1.58 0.39 1.23; In -1.07 -1.70 -0.84; In 1.13 -0.05 -2.08; O -0.97 -0.31 -2.49; O 2.67 0.24 -0.57; O -2.64 -0.72 0.14; O 1.04 2.19 1.33; O 0.84 -2.20 -1.63; O -0.04 -2.70 1.00; O 0.99 2.08 -1.96; In -2.87 1.23 -0.62; O 2.33 -1.24 1.90; O -0.59 -0.36 3.19; Zn 2.35 2.26 -0.57; O -2.44 1.78 1.42; In -2.47 -0.23 2.26; In -0.75 3.11 1.08; In 1.94 -2.81 0.17", "its_own_atoms'_wavenumbers_cm⁻¹": [415, 236, 214], "formation_energy_eV": {"r²SCAN": -2.8, "HSE06": -2.67, "DD-PBE0": -2.97, "HISS": -3.31, "HSE06, relaxed": -2.73}, "of_which_the_images'_correction_in_r²SCAN_eV": 0.05, "to_add_for_a_free_energy_eV": {"against": "1 bar of F₂"}}], "notes": ["At charge −1, this is the form into which it settled while its hops were searched, 0.26 eV under the first search's lowest in r²SCAN.", "At charge −1, the film doesn't go back once the defect is undone, but in r²SCAN stays 0.14 eV over where it began."], "note_on_the_runs": "A run of rough relaxations has up to four, with the time of all and the steps of the longest.", "run_times": ["rough r²SCAN relaxations of a search, in our DFT code, 18 runs (168 to 169 atoms): 49 to 1,256 s each on 4 vCPUs (AMD EPYC, AMD EPYC 9755, Intel Xeon).", "relaxations with a learned potential, and not DFT (169 atoms): 8 s on one shared H100.", "r²SCAN relaxation and single point, in our DFT code, 4 runs (168 to 169 atoms): 157 to 455 s each on 8 vCPUs (AMD EPYC, AMD EPYC 9755).", "single points in HSE06, DD-PBE0, HISS, with the search for lower states, in our DFT code, 2 runs (169 atoms): 41 to 47 s each on one H100.", "HSE06 relaxation and single point, in our DFT code, 2 runs (169 atoms): 22 to 24 s each on one H100.", "r²SCAN force constants by finite differences, in our DFT code, 3 runs (168 to 169 atoms): 188 to 389 s each on 8 vCPUs (AMD EPYC, AMD EPYC 9755).", "the molecule F₂ in each method, with its modes, in our DFT code (2 atoms): 208 s on 8 vCPUs (AMD EPYC 9755).", "single points in HSE06, DD-PBE0, HISS, with the search for lower states, in our DFT code (168 atoms): 42 s on one H200.", "HSE06 relaxation and single point, in our DFT code (168 atoms): 20 s on one H200.", "single points in r²SCAN, HSE06, DD-PBE0, HISS, with the search for lower states, in our DFT code (168 atoms): 130 s on one H200.", "single points in HSE06, with the search for lower states, in our DFT code (168 atoms): 42 s on one H100."]}